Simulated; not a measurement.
{"formula": "CeRhAs", "space_group": "Pnma", "property": "the elastic constants, and the bulk, shear and Young's moduli", "method": {"name": "small strains, starting from the crystal as relaxed in vdW-DF3-opt2", "program": "VASP 6.6.1", "run_in": "vdW-DF3-opt2", "as_run": ["VASP strained the relaxed crystal, in vdW-DF3-opt2."], "by_quantity": ["bulk modulus: vdW-DF3-opt2, Hill's mean"], "in_general": "The cell is strained slightly along each independent direction, its atoms are relaxed, and the elastic constants are read from the stresses, in the ground state's own method and magnetic order. The moduli are Hill's means for a dense polycrystal at 0 K. They say how a perfect crystal gives at first, and nothing of when it yields or breaks. Our DFT code, VASP or ABINIT gives the forces and stresses, and our own scripts fit the constants to them. Outside our DFT code they also relax the atoms, and they correct VASP's stress for its cutoff."}, "notes": ["VASP strained the relaxed crystal, in vdW-DF3-opt2."], "caution": "Some of these results are doubtful; see the notes after them.", "values": {"bulk_modulus_in_GPa": 107, "shear_modulus_in_GPa": 34, "Young's_modulus_in_GPa": 93}, "structure": {"cell": {"a": 7.454, "b": 4.363, "c": 7.294}, "sites": [["Ce", "4c", -0.0092, 0.25, 0.2259], ["Rh", "4c", 0.2465, 0.25, 0.5711], ["As", "4c", 0.2856, 0.25, 0.9107]], "relaxed_in": "vdW-DF3-opt2", "starting_structure": "a measured one from the Crystallography Open Database"}, "notes_on_the_results": {"notes": ["Elastic constants in GPa (atoms relaxed under strains of about 2%, x along a and y in the plane of a and b): C₁₁ = 95.2, C₁₂ = 69.1, C₁₃ = 86.0, C₂₂ = 193, C₂₃ = 153, C₃₃ = 213, C₄₄ = 33.5, C₅₅ = 40.8, C₆₆ = 41.6.", "A polycrystal, by Hill's mean: bulk modulus 107 GPa, shear modulus 34.2 GPa, Young's modulus 92.8 GPa, Poisson's ratio 0.36. The crystal is so anisotropic that the mean is only a rough guide, since Reuss's and Voigt's bounds put the bulk modulus between 90.1 and 124 GPa.", "A strain moves atoms by up to 0.07 Å, so a constant may depend on the strain's size."]}, "run_times": {"this_calculation": ["The learned potential PET-OMat, finite-difference Hessian to precondition DFT's relaxation, 7 runs (12 atoms): 12 to 14 s each on 4 vCPUs (AMD EPYC), summing to 86 s.", "VASP, vdW-DF3-opt2 relaxation in a fixed cell for the elastic constants, 7 runs (12 atoms, 832 k-points): from 33 min (2 steps) to 2.5 h (4 steps) on 16 vCPUs, summing to 13 h.", "VASP, vdW-DF3-opt2 single point for the elastic constants (12 atoms, 832 k-points): 25 min on 16 vCPUs (AMD EPYC).", "Together these used 221 vCPU-hours."]}}